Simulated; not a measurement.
{"formula": "Pd2SnTe", "space_group": "P2_1/c", "property": "Bader charges", "method": {"name": "r²SCAN, with Bader's analysis of the density", "program": "our DFT code", "known_error": "In our tests on over 100 crystals, our DFT code's and VASP's mean charges of an element differed by 0.01 e in the median, and by about 0.3 e at most, in perchlorates, where our DFT code's match a calculation with all the electrons."}, "notes": ["Sites are numbered by element in the order of the structure's list, and are given only where an element's atoms differ by 0.05 e or more.", "A Bader charge is not an oxidation state: in a salt it's usually smaller, and in an alloy it also counts how the atoms share the space.", "Our own script averages the atoms' charges, and gives any maximum of the density on a bond between two like atoms of a non-metal or metalloid to those atoms.", "Electrons between the atoms, as in an electride, count as an atom's unless the density has a maximum there.", "The values leave out spin–orbit coupling."], "values": {"mean_charges_e": {"Pd": -0.36, "Sn": 0.68, "Te": 0.05}, "charges_of_unlike_sites_e": {"Pd1": -0.42, "Pd2": -0.3}, "mean_basin_volumes_Å3": {"Pd": 19.2, "Sn": 19.7, "Te": 26.7}}, "structure": {"cell": {"a": 8.653, "b": 6.753, "c": 5.857, "beta": 97.34}, "sites": [["Pd", "4e", 0.1323, 0.2132, 0.0128], ["Pd", "4e", 0.3349, 0.7145, 0.5736], ["Sn", "4e", 0.1034, 0.593, 0.8091], ["Te", "4e", 0.364, 0.0704, 0.7701]], "relaxed_in": "r²SCAN", "starting_structure": "a calculated one from the Alexandria database"}, "ground_state": {"method": "r²SCAN", "program": "our DFT code", "energy_above_hull_meV_per_atom": 8, "magnetic_order": "none"}, "run_times": {"this_property": ["Our DFT code, r²SCAN single point with Bader charges (16 atoms, 280 k-points): 47 s on 16 vCPUs (Intel Xeon)."]}}